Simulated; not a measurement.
{"formula": "TaFe4In", "space_group": "F-43m", "property": "electric field gradients and quadrupole couplings", "method": {"name": "r²SCAN", "program": "dft", "known_error": "In our tests on 74 crystals, none a known magnet or with a U, 83 quadrupole couplings lay typically 10% from the measured ones, but small ones can be far off, and in four salts with nearly degenerate d orbitals Fe's Mössbauer splittings were mostly 1.6 to 3 times too large."}, "notes": ["The gradients are for atoms at rest. Vzz is the tensor's principal value of largest size.", "Spin–orbit coupling is left out, which can move the gradients at and beside Ta and In. In our tests it moved some heavy elements' by next to nothing, and Bi's in Bi₂Se₃ by over half.", "The gradients are those of the magnetic state, whose order, uneven filling of the orbitals or slight distortion can give a site a gradient or an asymmetry that the structure's symmetry forbids. Where it makes a site's atoms differ, the largest is given.", "The remaining notes are on the crystal's structure and ground state.", "r²SCAN puts the magnetic metals Cr, Fe and Co too low in energy beside many of their compounds, so one that has been made can seem unstable, most of all where that element is among its competing phases.", "The magnetic orders were compared without spin–orbit coupling, which is strong on Ta, and can change which is lowest.", "r²SCAN can give a metal moments that are too large, or that the real one lacks, and can choose the wrong order."], "structure": {"cell": {"a": 6.918}, "sites": [["Ta", "4a", 0, 0, 0], ["Fe", "16e", 0.6253, 0.6253, 0.6253], ["In", "4c", 0.25, 0.25, 0.25]], "relaxed_in": "r²SCAN", "starting_structure": "a calculated one from the Alexandria database"}, "values": {"sites": {"Ta": {"Vzz_1e21_V_per_m2": 0.0}, "Fe": {"Vzz_1e21_V_per_m2": -9.34, "asymmetry": 0.0, "Vzz_axis": "along ⟨111⟩"}, "In": {"Vzz_1e21_V_per_m2": 0.0}}}, "ground_state": {"method": "r²SCAN", "program": "dft", "energy_above_hull_meV_per_atom": 36, "magnetic_order": "ferrimagnetic"}, "notes_on_the_results": {"notes": ["Among the atoms of Fe, Vzz lies along 4 different directions.", "By Löwdin's projections, Fe's d orbitals hold 6.79 electrons, and dxy + dx²−y² − (dxz + dyz)/2 − dz² is −0.18, with z along the axis of Vzz. These counts move charge from anions to cations, so they compare only between sites with like neighbours, and to about 0.03 electron. A positive imbalance makes Vzz more positive, but uneven p orbitals, which aren't counted, often outweigh it."]}, "run_times": {"this_property": ["r²SCAN single point with electric field gradients (6 atoms, 17×17×17 k-mesh, spin-polarised): 29 s on 16 vCPUs (AMD EPYC).", "r²SCAN single point with electric field gradients (6 atoms, 13×13×13 k-mesh, spin-polarised): 46 s on 4 vCPUs (AMD EPYC).", "r²SCAN single point (6 atoms, 10×10×10 k-mesh, spin-polarised): 18 s on 4 vCPUs (AMD EPYC).", "Together these used 12 vCPU-minutes."]}}